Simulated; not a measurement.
{"formula": "BiMnGeO5", "space_group": "C2/c", "property": "lattice thermal conductivity", "of": {"temperature_K": 300}, "method": {"name": "harmonic phonons by finite displacements in r²SCAN+U", "program": "Our DFT code for the forces and phonopy 4.13 for the interpolation, with our own scripts for the force constants and sums", "known_error": "In our tests of r²SCAN, 11 of 136 crystals with a measured structure had an imaginary mode, and in 7 crystals whose lowest mode was at 20i to 73i cm⁻¹, VASP's lay within 9 cm⁻¹ of it."}, "notes": ["Wavevectors q are in the reciprocal axes of the conventional cell. After ≡ comes the shortest equivalent one.", "The vibrations are calculated without spin–orbit coupling, which can shift them with such heavy atoms.", "The remaining notes are on the crystal's structure and ground state.", "In our tests on oxides, the gap in r²SCAN with a U missed measured ones by 0.5 eV on average, and was about as often too wide as too narrow.", "r²SCAN+U can choose the wrong magnetic order, or give one to a crystal that really has none."], "values": {"conductivity_W_per_m_K": null}, "structure": {"cell": {"a": 6.609, "b": 9.536, "c": 6.959, "beta": 113.32}, "sites": [["Bi", "4e", 0, 0.3063, 0.25], ["Mn", "4a", 0, 0, 0], ["Ge", "4e", 0, 0.6619, 0.25], ["O", "4e", 0, 0.0797, 0.25], ["O", "8f", 0.1079, 0.2287, 0.6084], ["O", "8f", 0.1966, 0.4447, 0.9354]], "relaxed_in": "r²SCAN+U (U = 1.7 eV on Mn)", "starting_structure": "a calculated one from the Alexandria database"}, "ground_state": {"method": "r²SCAN+U", "program": "our DFT code", "energy_above_hull_meV_per_atom": 16, "magnetic_order": "antiferromagnetic"}, "notes_on_the_results": {"notes": ["No conductivity was calculated, since the Boltzmann equation needs every phonon to be real.", "There are imaginary modes at 2 of the 6 wavevectors that were calculated. The lowest calculated mode is 52i cm⁻¹ at the zone-boundary point q = (1, 0, 0) ≡ (0, 1, 0). It has 69% of its kinetic energy on O and 15% on Mn. O moves furthest. So the crystal would distort at 0 K, unless zero-point motion prevents it. Heat can make such a structure stable, which harmonic phonons can't show. The interpolation between the waves goes down to 73i cm⁻¹, which may be its own error."]}, "run_times": {"this_property": ["Our DFT code, r²SCAN+U single point, 123 runs (spin-polarised): from 31 s (32 atoms, 96 k-points) to 3.6 min (64 atoms, 48 k-points) on 16 vCPUs, summing to 3.7 h.", "Our DFT code, PBEsol+U single point, 2 runs (32 atoms, 24 k-points, spin-polarised): 14 to 15 s each on 4 vCPUs (Intel Xeon).", "Our DFT code, PBEsol+U single point (32 atoms, 96 k-points, spin-polarised): 20 s on 16 vCPUs (AMD EPYC).", "Our DFT code, PBEsol+U search for the lowest filling of the orbitals (32 atoms, 8 k-points, spin-polarised, light settings): 17 s on 4 vCPUs (Intel Xeon).", "Our DFT code, PBEsol+U relaxation (32 atoms, 24 k-points, spin-polarised, 6 steps): 16 s on 16 vCPUs (AMD EPYC).", "Our DFT code, PBEsol+U single point with band energies, 3 runs (32 atoms, 96 k-points, spin-polarised): from 23 s (bands at 10 k-points) to 43 s (bands at 86 k-points) on 16 vCPUs (AMD EPYC), summing to 96 s.", "Our DFT code, PBEsol+U DFPT permittivity and Born charges with their ground state (32 atoms, 60 k-points, further k-points of its own for the field's response, spin-polarised): 2.2 min on 16 vCPUs (AMD EPYC).", "phonopy, phonon spectrum and thermal properties from given force constants (16 atoms): 13 s on 4 vCPUs (Intel Xeon).", "phonopy, phonon density of states from given force constants (16 atoms): 5 s on 4 vCPUs (Intel Xeon).", "Together these used 61 vCPU-hours."]}}